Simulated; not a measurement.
{"formula": "YPSe3S", "space_group": "P-1", "property": "point defect", "of": {"defect": "interstitial Y"}, "method": {"name": "r²SCAN+rVV10 supercell at one k-point, searched from several starting structures in PBEsol, corrected for its size, and set against HSE06's band edges", "program": "VASP 6.6.1, with our DFT code for the band edges and the permittivity, and pydefect 0.10.1 for the correction"}, "notes": ["Charges from +3 to −1 were calculated, in a supercell of 48 atoms whose images lie 11.0 Å apart. There, at one mean-value k-point, away from Γ, VASP relaxed 15 defect structures with PBEsol, and then, with r²SCAN+rVV10, the best at each charge that the defect held. A relaxation stops, often at its first step in the second functional, once it is predicted to gain under 4 meV more in the first or 8 meV in the second, and that gain is counted. One that runs out of steps may have up to 50 meV left. The size correction (after Kumagai and Oba) uses a static permittivity of 5.5 to 10.8 by axis.", "The remaining notes are on the crystal's structure and ground state.", "The gap in r²SCAN+rVV10 is typically 20 to 30% too narrow, by our tests."], "caution": "Some of these results are doubtful; see the notes after them.", "values": {"host_band_gap_eV": 2.15, "stable_charges": [3, 1, 0], "further_charges_may_be_stable": true, "transition_levels": [{"charges": "+3/+1", "above_valence_band_eV": 0.66, "below_conduction_band_eV": 1.49}, {"charges": "+1/0", "above_valence_band_eV": 1.81, "below_conduction_band_eV": 0.34, "kind": "probably a shallow donor"}], "formation_energy_with_fermi_level_at_valence_band_top_eV": {"+3": 0.04, "+2": 0.7, "+1": 1.36, "0": 3.17}, "formation_energy_with_fermi_level_in_mid_gap_eV": 2.44, "growth_for_these_energies": {"favours_the_defect": "most", "chemical_potentials_from_elements_at_0_K_eV": {"Y": -5.26}, "in_equilibrium_with": ["the phases into which the crystal would decompose, in its place", "elemental P", "solid YPS₄ from the Materials Project", "solid Y₂S₃ from the Materials Project"]}, "opposite_growth": {"chemical_potentials_from_elements_at_0_K_eV": {"Y": -5.77}, "in_equilibrium_with": ["the phases into which the crystal would decompose, in its place", "elemental Se", "solid YPSe₄ (structure by analogy)", "solid P₂Se₇ (structure by analogy)"], "adds_to_formation_energy_eV": 0.51}, "unpaired_electrons": {"+3": 0, "+1": 0, "0": 1}, "capture_of_a_carrier": {"charge_before": 3, "captures": "electron", "zero_phonon_line_eV": 1.49, "relaxation_energy_eV": 0.28, "mean_phonon_energy_meV": 18, "huang_rhys_factor": 15.3, "classical_barrier_to_nonradiative_capture_eV": 1.28, "emission_peak_if_radiative_eV": 1.2, "emission_width_at_300_K_eV": 0.29}}, "structure": {"cell": {"a": 6.664, "b": 6.819, "c": 7.162, "alpha": 84.92, "beta": 88.39, "gamma": 80.21}, "sites": [["Y", "2i", 0.2122, 0.1963, 0.0662], ["P", "2i", 0.3076, 0.7704, 0.7986], ["Se", "2i", 0.0753, 0.0421, 0.7341], ["Se", "2i", 0.1225, 0.533, 0.7679], ["Se", "2i", 0.4276, 0.2614, 0.3846], ["S", "2i", 0.3949, 0.7772, 0.0727]], "relaxed_in": "r²SCAN+rVV10", "starting_structure": "a calculated one from the Open Quantum Materials Database"}, "ground_state": {"method": "r²SCAN+rVV10", "program": "our DFT code", "energy_above_hull_meV_per_atom": 15, "magnetic_order": "none"}, "notes_on_the_results": {"notes": ["Aligned by the mean electrostatic potential, HSE06's valence-band top lies 0.30 eV below r²SCAN+rVV10's, and its conduction-band bottom 0.27 eV above r²SCAN+rVV10's, whose gap is 1.58 eV with the supercell's settings. Unless it is said below, a deep level stays put while those edges move, so its depth changes by that edge's shift.", "The level (+3/+1) takes more than one electron at once, but there the charge +2 lies 0.00 eV higher, so near that a negative U isn't shown. At a charge of 0 the electron has a wide orbital made of the band's own states, so that electron's energy is counted from the conduction-band bottom, and moves with it from r²SCAN to HSE06.", "At a charge of +3, it has 1 S at 2.78 Å, 5 Se at 2.86 to 3.04 Å and 1 P at 3.30 Å. At a charge of +1, it has 6 Se at 2.65 to 3.18 Å and 1 S at 3.15 Å, and one P atom has moved 1.3 Å off its site. At a charge of 0, with one unpaired electron and 65% of the atoms' spin on two P, three Se and three Y, it has 6 Se at 2.68 to 3.15 Å and 1 S at 3.10 Å, and one P atom has moved 1.4 Å off its site.", "These energies put the crystal 15 meV per atom above its competing phases of other formulas, which is within the functional's error, so it is taken as level with them, which narrows the chemical potentials' range or fixes them. From its element at 0 K, whatever else that would form, it costs 5.26 eV less.", "At a charge of +3 the defect can capture an electron from the conduction-band bottom, which frees 1.49 eV. The atoms then move, by 3.6 amu^½ Å in mass-weighted distance, and give 0.28 eV to phonons, so the emission peaks at 1.20 eV. Of that relaxation, 0.06 eV is the correction for the cell's size, mostly for the ions' polarisation beyond it. The motion and its forces are only those within the cell. By the forces that set off that motion, the phonons' mean energy is 18 meV, and so the Huang–Rhys factor is 15. That makes the band 0.17 eV wide at half its height in the cold, and 0.29 eV at 300 K. The two states' parabolas cross 1.3 eV up, which is the classical barrier to capture without light. Any error in HSE06's gap passes into these energies. This capture is at the level (+3/+2), 0.66 eV above the valence-band top and 1.49 eV below the conduction-band bottom. That isn't among the levels above, since the state at a charge of +2 misses being stable by 0.00 eV where it comes nearest. In that state, with one unpaired electron and 50% of the atoms' spin on one P, one Y and one Se, it has 1 S at 2.77 Å, 5 Se at 2.83 to 3.00 Å and 1 P at 3.33 Å. Stiff modes rule the phonons' mean energy, so the Huang–Rhys factor is a lower bound. In our tests in GaN, this method's emission peaks were 0.15 to 0.9 eV too low.", "At a charge of +1 and −1 at least one starting structure didn't settle, or rearranged the whole cell, and is left out.", "These further numbers aren't settled. At a charge of +2 the search for a trapped electron found one that is bound by 1.34 eV, but only 21% of it lies on its leading atom. The distortion that traps the electron costs 0.76 eV, so that its light would peak at 0.05 eV.", "With the Fermi level at the valence-band top, the formation energy is 5.58 eV at a charge of −1. By these runs that charge is never stable, and in a larger cell the defect may not keep it.", "The level (+1/0) is probably shallow, since nearly all of its depth is the correction for the cell's size. The size correction reaches 2.2 eV, so the energy at a charge of +3 is less sure. Each charge's spin was chosen at a k-point that splits degenerate levels, and in PBEsol unless another came close there, so a higher one may be the true one. Only its likeliest places were calculated, so a lower one may have been missed. Only the nearest neighbours are listed, so longer bonds may be left out. Where Y has a partly filled d shell, its levels are less sure, since r²SCAN misplaces such a shell.", "The remaining notes are on the crystal's structure and ground state.", "Another structure of this formula, one from OQMD in space group P-1 too but with its atoms arranged differently, lies 13 meV per atom below the crystal."], "on_the_method": {"known_error": "This sort of defect wasn't checked systematically, but donors' levels deeper than 0.1 eV were 0.4 eV from measured ones on average, and anion vacancies' 0.6 eV; formation energies were 0.5 eV off for Schottky and Frenkel pairs, nearly all in halides, and a like calculation of neutral oxygen vacancies was 0.8 eV off."}}, "run_times": {"this_property": ["Our DFT code, r²SCAN single point (12 atoms, 36 k-points): 11 s on 4 vCPUs (AMD EPYC).", "Our DFT code, r²SCAN single point (12 atoms, 140 k-points): 12 s on 16 vCPUs (AMD EPYC).", "Our DFT code, r²SCAN single point with band energies, 2 runs (12 atoms, 36 k-points): 9 s (bands at 66 k-points) and 17 s (bands at 126 k-points) on 16 vCPUs (AMD EPYC).", "Our DFT code, r²SCAN single point with band energies, 3 runs (12 atoms): from 16 s (60 k-points, bands at 4 k-points) to 18 s (36 k-points, bands at 15 k-points) on 4 vCPUs (AMD EPYC), summing to 51 s.", "Our DFT code, HSE06 single point with band energies (12 atoms, 36 k-points, bands at 5 k-points): 3.5 min on 16 vCPUs (AMD EPYC).", "Our DFT code, r²SCAN DFPT Γ-point phonons, permittivity and Born charges with their ground state (12 atoms, 48 k-points, further k-points of its own for the field's response): 71 s on 16 vCPUs (Intel Xeon).", "pydefect, finite-size charge corrections, 22 runs: 2 to 5 s each on 4 vCPUs, summing to 61 s.", "Its runs, timed or not, include those on the perfect crystal, and any on an element, but not those behind its hull of competing phases."]}}